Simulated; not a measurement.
{"formula": "KCdCo2Cl8", "space_group": "P-1", "property": "electric field gradients and quadrupole couplings", "method": {"name": "r²SCAN+U+rVV10 (U = 2.3 eV on Co)", "program": "dft", "known_error": "In our tests on 74 crystals, none a known magnet or with a U, 83 quadrupole couplings lay typically 10% from the measured ones, but small ones can be far off, and in four salts with nearly degenerate d orbitals Fe's Mössbauer splittings were mostly 1.6 to 3 times too large."}, "notes": ["The gradients are for atoms at rest. Vzz is the tensor's principal value of largest size. A coupling is the size of eQVzz/h, for the isotope's tabulated quadrupole moment Q (Stone, IAEA, INDC(NDS)-0833, 2021). A site's number counts its element's sites in the structure's order.", "The gradients are those of the magnetic state, whose order, uneven filling of the orbitals or slight distortion can give a site a gradient or an asymmetry that the structure's symmetry forbids. Where it makes a site's atoms differ, the largest is given. An NQR line leaves out the hyperfine field of that order, which would split it.", "The remaining notes are on the crystal's structure and ground state.", "In our tests on five chlorides and bromides, the gap in r²SCAN with a U was up to 1.5 eV too narrow.", "r²SCAN+U+rVV10 can choose the wrong magnetic order, or give one to a crystal that really has none."], "caution": "Some of these results are doubtful; see the notes after them.", "values": {"sites": {"K": {"Vzz_1e21_V_per_m2": 0.44, "asymmetry": 0.77, "isotope": "39K", "quadrupole_coupling_size_MHz": 0.646, "highest_NQR_line_MHz": 0.353}, "Cd": {"Vzz_1e21_V_per_m2": 2.12, "asymmetry": 0.6}, "Co": {"Vzz_1e21_V_per_m2": -5.58, "asymmetry": 0.07, "isotope": "59Co", "quadrupole_coupling_size_MHz": 56.7, "highest_NQR_line_MHz": 12.1}, "Cl1": {"Vzz_1e21_V_per_m2": 9.48, "asymmetry": 0.84, "Vzz_axis": "at 24° to its shortest bond (to Co)", "isotope": "35Cl", "quadrupole_coupling_size_MHz": 18.7, "highest_NQR_line_MHz": 10.4}, "Cl2": {"Vzz_1e21_V_per_m2": 9.71, "asymmetry": 0.76, "Vzz_axis": "at 24° to its shortest bond (to Co)", "isotope": "35Cl", "quadrupole_coupling_size_MHz": 19.2, "highest_NQR_line_MHz": 10.5}, "Cl3": {"Vzz_1e21_V_per_m2": -7.96, "asymmetry": 0.37, "Vzz_axis": "at 89° to its shortest bond (to Co)", "isotope": "35Cl", "quadrupole_coupling_size_MHz": 15.7, "highest_NQR_line_MHz": 8.04}, "Cl4": {"Vzz_1e21_V_per_m2": 10.4, "asymmetry": 0.84, "Vzz_axis": "at 25° to its shortest bond (to Co)", "isotope": "35Cl", "quadrupole_coupling_size_MHz": 20.5, "highest_NQR_line_MHz": 11.4}}}, "structure": {"cell": {"a": 6.207, "b": 6.309, "c": 9.366, "alpha": 71.87, "beta": 73.12, "gamma": 60.63}, "sites": [["K", "1a", 0, 0, 0], ["Cd", "1h", 0.5, 0.5, 0.5], ["Co", "2i", 0.2485, 0.2411, 0.253], ["Cl", "2i", 0.1151, 0.7858, 0.6764], ["Cl", "2i", 0.2062, 0.5748, 0.319], ["Cl", "2i", 0.3453, 0.2971, 0.0026], ["Cl", "2i", 0.4313, 0.115, 0.6643]], "relaxed_in": "r²SCAN+U+rVV10 (U = 2.3 eV on Co)", "starting_structure": "a calculated one from the Alexandria database"}, "ground_state": {"method": "r²SCAN+U+rVV10", "program": "dft", "energy_above_hull_meV_per_atom": 99, "magnetic_order": "antiferromagnetic", "kind_of_order_is_decided_in_this_method": false}, "notes_on_the_results": {"notes": ["By Löwdin's projections, Cl1's p orbital along the axis of Vzz holds 1.78 electrons, and the two across it 1.91 each on average; Cl2's p orbital along the axis of Vzz holds 1.78 electrons, and the two across it 1.92 each on average; Cl4's p orbital along the axis of Vzz holds 1.78 electrons, and the two across it 1.91 each on average. These counts move charge from anions to cations, so they compare only between sites with like neighbours, and to about 0.03 electron. In our tests an imbalance of under 0.2 electron followed the gradient poorly.", "Where the asymmetry is near 1, Vzz's sign and axis say little.", "The remaining notes are on the crystal's structure and ground state.", "The crystal's relaxation began in space group R-3 with 12 atoms in the primitive cell, and didn't keep that symmetry.", "The magnetic order is undecided, since the lowest states are too close to rank with confidence.", "The electrons with a U may settle in several states, and this is the lowest that a search found in this cell."]}, "run_times": {"this_property": ["r²SCAN+U+rVV10 single point with electric field gradients (24 atoms, 192 k-points, spin-polarised): 3.5 min on 16 vCPUs (Intel Xeon).", "r²SCAN+U+rVV10 single point (24 atoms, 192 k-points, spin-polarised): 3.8 min on 16 vCPUs (Intel Xeon).", "Together these used 2.0 vCPU-hours."]}}